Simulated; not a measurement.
{"film": "amorphous In–Ga–Zn oxide (In:Ga:Zn = 3:1:2)", "defect": "one added H", "method": "Plane-wave PAW DFT in VASP 6.6.1, with the potentials In_d, Ga_d_GW, Zn, O and H, at 450 eV, in a periodic amorphous cell of about 72 metal atoms, made self-consistent at the one k-point (¼, ¼, ¼). Each run begins with a rough one in PBEsol, which in a charged cell gives a BRMIX warning, as it starts from neutral atoms. Every run is a single point at a structure that r²SCAN relaxed in our DFT code, in a cell that a learned potential had quenched. A defect's structure is a minimum from a search about one site. It needn't be the lowest there, nor its charge the stable one. The cell has one defect for about 100 O, and a uniform background cancels any charge. Its O are matched to the perfect film's by the least movement, which also names any vacant site, and a distance from the defect is from the nearest of that site and its H. r²SCAN and LAK are meta-GGAs, and HSE06 is a screened hybrid. A shift is a core electron's binding energy, as XPS sees it, less its element's mean in the perfect cell. An initial-state shift has no hole, and is that of the depth of r²SCAN's 1s level, for the metals too. A shift with the hole comes from the cost in total energy of taking an electron from one atom's O 1s, In 3d, Ga 2p or Zn 2p shell and out of the cell, while the valence electrons relax, without spin, and the atoms and the other core electrons are held. That cost less the 1s level's depth is set against its mean over eight O, or two atoms of that metal, drawn at random from the perfect cell, and the difference is added to the initial-state shift. A defect's cell is aligned with the perfect one on the levels of the half of the atoms that lie furthest from the defect. The atoms described are any hydroxyl's O, the nearest metal to any H on metal and, where electrons are trapped, the nearby metal or pair of metals whose spheres gain most s electrons in r²SCAN. Beside an H, those must also match the metals that hold the electrons in our DFT code. If that leaves no O or no metal, the most changed one is added, which is that within 4 Å whose 1s level the defect moves most, up or down. In, Ga and Zn count as bonded to O within 2.65, 2.35 and 2.5 Å, and to H within 2.45, 2.2 and 2.25, and H to O within 1.3.", "film's_making": "The film is modelled by 7 cubic, periodic and stoichiometric cells of 168 atoms, with no surface and no hydrogen of their own. A learned potential cooled each from a melt, at 10 K/ps from 1,900 to 700 K, at no pressure. 1 more of this film's cells was dropped for beginning to crystallise. r²SCAN relaxed the cells to zero pressure, though a cube keeps a shear stress of about 1 GPa, and aged them: it put a vacancy (neutral, and +2) or a proton at each O, or a hydride beside each metal atom, relaxed, undid that and relaxed again, and kept any form that was over 0.04 eV lower with no O–O or metal–metal bond. A wider search can still find lower ones. A sputtered or ALD film isn't made so, and its structure may differ.", "known_errors": "An initial-state shift can have the wrong sign beside a defect: in our first 450 or so defects, r²SCAN's hole added 0.4 to 1.0 eV at a hydroxyl, and took 0.3 to 1.0 eV from a metal with trapped electrons, 0.2 ± 0.1 from a hydride's metal and 0.1 ± 0.2 from an O beside a vacancy. Beside a charged defect that was alone, with no free carriers, the shifts would be roughly 0.2 eV higher for each positive charge and lower for each negative one, which can be 100% of them, and that isn't added. The few drawn atoms leave the zero of the shifts with a hole unsure by about 0.04 eV, or 8% of a shift of 0.5 eV. In five defects' cells, a cutoff of 600 eV or four k-points moved r²SCAN's shifts by at most 0.01 eV, or 2% of their mean size. Between gases, such shifts were within about 5% of those of PySCF with all electrons, though each metal had only two or three gases. No larger cell was tried, and no second code has repeated a film.", "lab_check": "Against hydroxyls' measured O 1s shifts in eight crystalline hydroxides and oxyhydroxides, r²SCAN's were 14% (0.16 eV) off on average, mostly too small, which passes our bar of 25%. LAK's and HSE06's were 12% off. In amorphous InGaZnO₄, ZnGa₂O₄ and ZnAl₂O₄, seven separations of O 1s from a metal's line, less the same in that metal's own oxide, were 92% (0.23 eV) off in r²SCAN, which misses that bar, though the sources themselves scatter by 0.1 to 0.3 eV. The shifts of metal–metal bonds in GaSe and InSe had the right sign and were 33% too small, but are too few for a test. No shift at a vacancy or a hydride was checked.", "series": "XPS shifts: added H atoms in amorphous In–Ga–Zn oxide (In:Ga:Zn = 3:1:2)", "cell": {"name": "cell 4, site 103", "atoms_with_no_defect": "In36 Ga12 Zn24 O96", "side_Å": 12.93, "film's_density_g/cm³": 6.19}, "charge": "+1", "hydrogen_is": "a hydroxyl", "atoms_within_4_Å_of_the_defect_or_described_below,_by_their_numbers_in_this_cell,_xyz_in_Å": "H 168: 0.00 0.00 0.00; O 163: -0.92 0.17 0.25; O 127: -0.27 -0.81 -2.32; O 103: 0.63 2.13 -1.13; Zn 60: -1.64 -1.38 1.32; In 9: -1.00 2.30 0.40; Zn 70: 1.15 0.51 -2.34; O 108: 2.14 0.86 1.50; In 13: -2.13 -0.33 -1.73; O 147: 2.79 0.31 -1.36; O 106: 2.18 -2.35 0.68; O 159: -0.11 0.61 3.23; O 82: -2.76 -1.78 -0.18; O 118: -0.43 -2.31 2.40; Ga 44: 1.18 1.82 2.70; In 30: 2.85 2.01 -0.17; O 85: 0.22 3.11 1.80; Ga 36: 0.79 -3.28 1.44; O 100: -2.71 2.05 1.62; Zn 62: -2.08 0.90 3.00; In 22: 3.16 -0.89 1.97; Ga 42: 0.27 -1.16 3.66; O 76: -0.29 -3.85 0.06; In 28: 0.22 -2.79 -2.73", "about_this_form": ["The film doesn't go back once this defect is undone, so its changes include a lasting rearrangement."], "atoms": [{"line": "O 1s of atom 163", "is": "a hydroxyl's O", "neighbours_(and_how_many_O_each_metal_has)": "Zn at 2.02 Å (4 O), In at 2.13 Å (5 O), In at 2.38 Å (5 O); H at 0.970 Å", "from_the_defect_Å": 0.97, "in_the_perfect_film": "Zn at 1.96 Å (4 O), Zn at 2.06 Å (4 O), In at 2.11 Å (6 O), In at 2.13 Å (5 O)", "moved_from_there_Å": 0.42, "initial-state_shift_in_r²SCAN_eV": 1.31, "of_which_the_change_from_the_perfect_film_eV": 1.27, "shift_with_the_hole_eV": {"r²SCAN": 2.06, "LAK": 2.21, "HSE06": 2.1}}, {"line": "Zn 2p of atom 60", "is": "the most changed metal within 4 Å", "neighbours": "O at 1.87, 1.92, 2.00 and 2.02 Å; nearest metal Zn at 2.86 Å", "from_the_defect_Å": 2.52, "in_the_perfect_film": "O at 1.91, 1.96, 1.99 and 2.09 Å; nearest metal Zn at 2.80 Å", "moved_from_there_Å": 0.35, "initial-state_shift_in_r²SCAN_eV": 0.46, "of_which_the_change_from_the_perfect_film_eV": 0.44, "shift_with_the_hole_eV": {"r²SCAN": 0.46, "LAK": 0.46, "HSE06": 0.49}}], "other_atoms_within_4_Å": {"columns": "the atom (and its neighbours), its distance from the defect in Å, its initial-state shift in r²SCAN, and the change in that from the perfect film, in eV", "rows": ["O 127 (In2Zn, was In2Zn2) 2.47 0.04 -0.33", "O 103 (In3Zn) 2.50 -0.32 0.22", "In 9 (5 O, was 6 O) 2.54 -0.06 0.33", "Zn 70 (4 O) 2.66 -0.20 -0.23", "O 108 (In2Ga) 2.76 -0.15 0.41", "In 13 (5 O) 2.77 0.30 0.32", "O 147 (InGaZn) 3.12 -0.49 -0.09", "O 106 (In2Ga) 3.28 0.31 0.16", "O 159 (Ga2Zn, was InGa2Zn) 3.29 0.31 0.48", "O 82 (In3Zn) 3.29 0.48 0.29", "O 118 (Ga2Zn) 3.36 0.55 0.51", "Ga 44 (4 O, was 5 O) 3.46 -0.24 0.09", "In 30 (6 O) 3.49 -0.37 0.11", "O 85 (In2Ga) 3.60 -0.20 0.41", "Ga 36 (4 O) 3.67 0.22 0.23", "O 100 (In2Zn) 3.76 -0.19 0.09", "Zn 62 (4 O) 3.76 0.05 0.12", "In 22 (5 O) 3.83 -0.20 0.24", "Ga 42 (4 O) 3.84 0.23 0.18", "O 76 (In2Ga) 3.86 0.20 0.05", "In 28 (5 O) 3.91 0.10 -0.25"]}, "initial-state_shifts_in_r²SCAN_of_the_cell's_95_O_other_than_a_hydroxyl's": {"mean_change_from_the_perfect_film_of_the_11_within_4_Å_eV": 0.2, "greatest_eV": {"here": 1.23, "at_the_same_sites_in_the_perfect_film": 1.11}, "number_over_+0.8_eV": {"here": 2, "at_the_same_sites_in_the_perfect_film": 3}}, "rough_addition_to_the_shifts_beside_the_defect_if_it_were_alone,_with_no_background_or_free_carriers,_as_a_point_charge_in_the_film's_calculated_static_permittivity_eV": 0.19, "mean_seconds_for_one_hole_on_16_vCPUs,_with_the_last_two_starting_from_r²SCAN's_orbitals": {"the start in PBEsol": 216, "r²SCAN": 351, "LAK": 440, "HSE06": 2872}, "run_times": ["r²SCAN ground state, with core levels and field gradients, in VASP, 2 runs (168 to 169 atoms): 431 to 1,009 s each on 16 vCPUs (Intel Xeon).", "single points with a core hole in r²SCAN, then LAK, then HSE06, in VASP, 2 runs (169 atoms): 3,736 to 4,026 s each on 16 vCPUs (AMD EPYC, Intel Xeon).", "LAK ground state, with core levels and field gradients, in VASP (169 atoms): 878 s on 16 vCPUs (AMD EPYC).", "HSE06 ground state, with core levels and field gradients, in VASP (169 atoms): 3,695 s on 16 vCPUs (AMD EPYC)."]}